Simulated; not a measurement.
{"formula": "RhAs", "space_group": "Pnma", "property": "band gap", "method": {"name": "HSE06, without phonons or spin–orbit coupling", "program": "dft", "known_error": "In our tests HSE06 closed several narrow gaps, of up to 0.3 eV, and an optical one of 0.75 eV. A zero can also be false where the real crystal has a lower symmetry."}, "structure": {"cell": {"a": 5.667, "b": 3.616, "c": 6.092}, "sites": [["Rh", "4c", -0.0005, 0.25, 0.1953], ["As", "4c", 0.1966, 0.25, 0.586]], "relaxed_in": "r²SCAN", "starting_structure": "a measured one from the Crystallography Open Database"}, "values": {"band_gap_eV": 0.0}, "measured": ["Measured: band gap 0 eV (B31, a metal, no gap)."], "ground_state": {"method": "r²SCAN", "program": "dft", "energy_above_hull_meV_per_atom": 23, "band_gap_eV": 0.0, "magnetic_order": "none"}, "run_times": {"this_property": ["HSE06 single point with band energies (8 atoms, 128 k-points, bands at 9 k-points): 92 s on 16 vCPUs (AMD EPYC)."]}}